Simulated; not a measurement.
{"formula": "Nb3V2Rh", "space_group": "Cmmm", "property": "orbital make-up of the electronic states", "method": {"name": "r²SCAN, with Löwdin's projections of the states", "program": "our DFT code", "known_error": "In our tests on 61 crystals, our DFT code and VASP agreed within 0.05 eV on a centre and 1 point on a share nine times in ten, but another choice of orbitals often changes a share by 10 to 60% of itself, and typically moves a centre by 0.1 eV, or by 0.3 for an early metal's d and 0.7 for a metal's p."}, "notes": ["Our DFT code projects the states on free atoms' orbitals, made orthogonal by Löwdin's method, and our own script averages over energy, so counts and shares are approximate.", "A shell's centre is the mean energy of the middle 80% of its filled states, over all its element's atoms, and its marks are the means around their 10% and 90% points. Its count includes its share of the bonds, so a formally empty shell has one too.", "Energies are from the Fermi level, and states are counted down to −12 eV, or −17 for Nb 4d and V 3d. A shell may have gaps between its marks, so its centre is a mean and needn't be a level. Weight in a distant band can pull a mark far out, and the centre too.", "Densities of states are of both spins, and are converged to about 5%, except beside narrow peaks and in dips. Those at the Fermi level are averaged over about 0.1 eV, so beside a steep edge they take in its tail.", "The rest of the states lies in shells that aren't named, such as most elements' outer s, or in no orbital, as between the atoms. Most metals' empty p shells aren't projected on, so their neighbours' counts and shares take in part of that weight."], "values": {"filled_shells": {"Nb 4d": {"electrons_per_atom": 4.3, "centre_eV": -2.2, "lower_mark_eV": -4.3, "upper_mark_eV": -0.6}, "V 3d": {"electrons_per_atom": 3.9, "centre_eV": -1.36, "lower_mark_eV": -3.2, "upper_mark_eV": -0.4}, "Rh 4d": {"electrons_per_atom": 8.2, "centre_eV": -3.58, "lower_mark_eV": -4.6, "upper_mark_eV": -1.5}}, "states_at_the_fermi_level_per_eV_per_atom": 0.63, "mean_states_per_eV_per_atom_in_ranges_from_the_fermi_level": {"−1.5 to 0 eV": 1.25, "−0.3 to 0 eV": 0.74, "0 to 0.3 eV": 0.75, "0 to 1.5 eV": 0.87}, "shares_at_the_fermi_level_percent": {"V 3d": 43, "Nb 4d": 34, "Rh 4d": 9, "the rest": 14}, "states_at_the_fermi_level_per_eV_per_atom_of_its_element": {"Nb 4d": 0.43, "V 3d": 0.82, "Rh 4d": 0.35}}, "structure": {"cell": {"a": 4.452, "b": 13.36, "c": 6.325}, "sites": [["Nb", "4k", 0, 0, 0.2477], ["Nb", "8n", 0, 0.3346, 0.2439], ["V", "2b", 0.5, 0, 0], ["V", "2c", 0.5, 0, 0.5], ["V", "4i", 0, 0.1689, 0], ["Rh", "4j", 0, 0.1663, 0.5]], "relaxed_in": "r²SCAN", "starting_structure": "a calculated one from the Alexandria database"}, "ground_state": {"method": "r²SCAN", "program": "our DFT code", "energy_above_hull_meV_per_atom": 53, "magnetic_order": "none"}, "notes_on_the_results": {"notes": ["Within 1.5 eV of the Fermi level the density of states, per eV and atom and averaged over about 0.1 eV, is highest (1.55) at −0.55 eV. It stays above half of that from −2.58 to −0.18 eV, which reaches beyond those 1.5 eV. Within 1.5 eV of the Fermi level it is lowest (0.63) at the Fermi level."]}, "run_times": {"this_property": ["Our DFT code, r²SCAN single point with density of states (12 atoms, 486 k-points, 2,816-point k-mesh for the density of states): 32 s on 16 vCPUs (AMD EPYC)."]}}